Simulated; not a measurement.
{"material": "amorphous SiO₂/largely crystalline HfO₂ with an oxide layer of 75% Ba and 25% Mg", "family": "dipole layers between amorphous silica and largely crystalline hafnia", "design": {"dopant": "Ba", "codopant": "Mg", "share": 25}, "added_cations_1e14_per_cm2": {"Ba": 5.44, "Mg": 1.81}, "method": "Learned potentials made this structure. NEP89 quenched the two films, and PET-MAD relaxed them, and then, with every mass set to 25 u, melted the middle of the stack at 5000 K, held it at 3200 K for 4.5 ps, cooled it to 1400 K in 9 ps and then to 100 K, and relaxed it. r²SCAN at 500 eV (PAW, Γ point, dipole correction) then relaxed it for up to 12 steps, towards 0.12 eV/Å. Atoms tagged 0 stayed where the potentials put them, and those tagged 2 moved as one body. The undoped stacks' and crystalline oxides' values were calculated beforehand in the DFT code, with the same PAW files. A threshold shift is the vacuum step of a blank, which is the same stack with a layer of HfO₂, less this stack's.", "check_against_measurements": "This method missed its check: for six elements, differences between mean shifts were 0.32 V off, where 0.25 was allowed and predicting no change gives 0.44. That supports a large change's direction, and not its size. The other quantities are unchecked. No measured shift was compared for Ba.", "limits": "There is no silicon channel, gate metal or fixed charge, and the layer was put at the interface by hand. The potentials have no explicit long-range electrostatics. PET-MAD's energies favour large dipoles more than r²SCAN's do, so it probably exaggerates differences between layers. The slab's free faces can set its gap. The melt's height is fixed by an assumed volume for each oxide, which the added thickness mostly repeats.", "note": "This is one small glass. Its step scatters from glass to glass by 0.6 to 1.2 V, depending on the layer, so only the mean of many is a prediction. A state's shares are as the DFT code divides it among the atoms, and another division would give other shares.", "zero_of_the_shifts": "The blank only adds HfO₂ to HfO₂, which should shift nothing, yet its vacuum step lies 0.26 ± 0.05 V from that of the stack with no layer, for an unknown cause. So the zero of these shifts is unsure by about that much, and those from the blank were mostly more negative than the measured ones.", "threshold_shift_of_all_cells_V": {"mean": -1.314, "standard_error": 0.082, "cells": 126, "mean_from_the_stack_with_no_layer": -1.048}, "r2SCAN": {"vacuum_step_hafnia_less_silica_eV": 0.637, "slab_gap_eV": 3.395, "highest_filled_state_shares": {"O": 0.95, "Si": 0.0, "Hf": 0.04, "Ba": 0.0, "Mg": 0.0}, "lowest_empty_state_shares": {"O": 0.67, "Si": 0.2, "Hf": 0.01, "Ba": 0.11, "Mg": 0.02}, "threshold_shift_V": -2.06, "largest_force_left_eV_per_angstrom": 0.394, "dopants": {"Ba": {"effective_coordination_number": 4.49, "oxygen_bond_angstrom": 2.603, "share_of_its_oxygens_on_Si": 0.67, "share_of_its_oxygens_on_Hf": 0.38}, "Mg": {"effective_coordination_number": 3.92, "oxygen_bond_angstrom": 1.979, "share_of_its_oxygens_on_Si": 0.71, "share_of_its_oxygens_on_Hf": 0.43}}, "Si_O_Si_bridges": 42, "oxygens_on_one_Si": 12, "O_O_bonds": 0}, "structure_from_the_learned_potentials": {"cell_angstrom": [10.5, 10.5, 29.0], "elements": "O O Si O O O O O O Si Si O Si Si Si O O O Si O O O Si O O O Si Si O O Si O O O Si O Si O O Si O O O O O Si O Si O Si Si O O Si Si Si O O O O O Si O O O O Si Si O O O O Hf Hf O Hf O O Hf O Hf O O Hf Hf O Hf O Hf O O O O O O Hf O O O O O Hf O Hf O O Hf Hf O O Hf O O O O O O O O O Hf O O O O Hf O O Hf Hf Hf O O Hf O Hf Hf O O O O O Hf O O O Ba Ba Ba Ba O O O Mg Ba O O Ba O Mg", "tags": "1000010001111101010001000001111010010001110111011001110010010001001010101112121211112221212222111111221111212121222121221211221211112222222211221111111111111111", "positions_angstrom": [[5.315, 4.429, 10.043], [2.27, 1.735, 8.246], [4.449, 5.534, 6.048], [8.019, 7.15, 5.056], [8.524, 3.012, 6.28], [0.013, 5.101, 10.408], [5.318, 6.712, 5.308], [0.569, 9.319, 8.496], [6.514, 10.289, 7.546], [2.992, 0.786, 9.373], [1.053, 8.304, 13.889], [5.85, 8.716, 9.641], [0.921, 1.566, 11.389], [4.597, 9.752, 16.91], [6.81, 8.898, 8.364], [7.068, 1.446, 10.98], [5.598, 1.404, 5.683], [8.312, 9.105, 8.999], [6.651, 0.181, 5.948], [6.735, 7.722, 7.254], [9.37, 0.597, 7.699], [10.215, 7.395, 13.702], [8.494, 4.187, 7.393], [1.124, 5.967, 8.171], [9.398, 8.479, 6.747], [2.342, 7.92, 7.025], [1.857, 1.486, 6.658], [10.112, 3.624, 9.961], [4.51, 1.241, 9.759], [5.607, 9.628, 15.696], [8.524, 1.834, 11.7], [7.057, 4.287, 8.093], [4.334, 7.782, 11.526], [2.818, 5.676, 5.954], [5.484, 4.293, 8.438], [3.313, 0.238, 16.588], [4.62, 2.615, 6.181], [8.17, 0.663, 5.511], [8.886, 5.684, 6.977], [5.609, 8.75, 11.288], [2.254, 7.357, 13.068], [6.933, 8.208, 11.982], [1.88, 10.378, 6.426], [0.684, 9.81, 13.421], [0.901, 2.755, 10.267], [0.74, 6.402, 9.716], [4.791, 5.529, 7.644], [3.094, 6.772, 11.798], [5.244, 10.318, 11.805], [1.972, 9.331, 7.66], [1.638, 6.504, 6.705], [8.861, 3.304, 11.0], [1.046, 2.022, 12.891], [5.014, 4.268, 11.69], [9.27, 1.555, 6.376], [6.573, 7.714, 5.634], [10.071, 7.43, 9.937], [0.367, 1.914, 6.099], [4.869, 4.063, 5.448], [4.824, 2.588, 11.93], [4.868, 2.918, 7.782], [9.285, 6.987, 6.094], [3.149, 9.836, 8.652], [6.289, 4.692, 12.515], [9.59, 3.572, 8.421], [6.321, 9.27, 5.161], [5.434, 1.289, 11.081], [9.541, 9.507, 8.003], [2.088, 0.621, 10.725], [3.066, 2.214, 5.861], [2.142, 6.714, 10.486], [0.346, 6.641, 5.703], [4.843, 4.218, 19.785], [8.421, 4.1, 19.834], [1.323, 8.069, 18.24], [3.077, 0.643, 22.407], [6.569, 0.327, 20.31], [8.327, 9.735, 21.928], [4.877, 9.544, 19.884], [6.576, 7.33, 23.942], [10.109, 1.509, 18.264], [4.701, 2.752, 18.242], [10.036, 0.356, 20.169], [6.697, 1.766, 18.184], [10.077, 5.891, 22.418], [3.073, 4.517, 23.892], [8.33, 3.226, 23.515], [6.709, 6.588, 16.498], [4.828, 8.478, 23.512], [6.532, 5.562, 20.291], [1.328, 7.007, 22.126], [4.826, 1.761, 22.121], [4.827, 7.009, 22.124], [3.075, 9.767, 23.875], [8.293, 5.485, 18.422], [8.285, 9.51, 19.757], [6.548, 2.261, 16.304], [4.281, 8.418, 17.822], [3.1, 8.356, 20.156], [1.505, 5.558, 18.236], [10.075, 7.329, 23.941], [3.077, 5.89, 22.418], [1.345, 0.23, 18.369], [1.321, 4.182, 19.77], [10.46, 0.854, 16.206], [10.147, 5.578, 20.212], [6.576, 5.893, 22.415], [3.025, 1.674, 18.573], [10.081, 2.076, 23.935], [6.639, 3.091, 19.787], [8.327, 8.481, 23.513], [9.884, 6.391, 16.538], [8.332, 4.485, 21.935], [1.331, 1.761, 22.116], [1.322, 9.732, 21.928], [3.043, 3.11, 20.071], [6.579, 9.773, 23.884], [4.734, 5.741, 18.389], [4.832, 9.734, 21.929], [10.082, 4.519, 23.892], [1.23, 9.404, 19.863], [3.077, 2.073, 23.942], [1.617, 8.338, 15.402], [10.025, 8.33, 20.042], [4.822, 4.483, 21.936], [4.826, 3.226, 23.516], [10.152, 3.009, 19.93], [6.577, 4.52, 23.886], [3.029, 6.918, 18.756], [6.664, 6.718, 18.451], [10.059, 6.825, 18.48], [3.199, 0.428, 20.194], [8.326, 7.01, 22.124], [10.079, 0.642, 22.408], [6.577, 2.079, 23.938], [1.327, 8.476, 23.513], [6.577, 0.644, 22.41], [3.079, 7.327, 23.944], [10.076, 9.771, 23.883], [8.328, 1.76, 22.122], [9.837, 0.96, 11.104], [3.046, 5.631, 20.326], [1.33, 3.225, 23.514], [1.327, 4.481, 21.933], [5.242, 0.163, 18.159], [8.555, 1.604, 13.276], [8.141, 8.419, 15.645], [7.858, 5.913, 11.032], [7.898, 4.463, 15.93], [9.394, 8.998, 11.68], [1.401, 2.779, 18.103], [8.289, 0.328, 18.212], [3.7, 5.228, 12.029], [1.444, 9.947, 16.53], [5.165, 1.358, 14.566], [6.433, 8.306, 19.776], [8.539, 2.875, 18.025], [1.386, 5.726, 15.514], [8.367, 8.071, 18.208], [10.429, 1.046, 14.197]]}, "structure_after_r2SCAN": {"cell_angstrom": [10.5, 10.5, 29.0], "elements": "O O Si O O O O O O Si Si O Si Si Si O O O Si O O O Si O O O Si Si O O Si O O O Si O Si O O Si O O O O O Si O Si O Si Si O O Si Si Si O O O O O Si O O O O Si Si O O O O Hf Hf O Hf O O Hf O Hf O O Hf Hf O Hf O Hf O O O O O O Hf O O O O O Hf O Hf O O Hf Hf O O Hf O O O O O O O O O Hf O O O O Hf O O Hf Hf Hf O O Hf O Hf Hf O O O O O Hf O O O Ba Ba Ba Ba O O O Mg Ba O O Ba O Mg", "tags": "1000010001111101010001000001111010010001110111011001110010010001001010101112121211112221212222111111221111212121222121221211221211112222222211221111111111111111", "positions_angstrom": [[5.322, 4.345, 10.035], [2.27, 1.735, 8.246], [4.449, 5.534, 6.048], [8.019, 7.15, 5.056], [8.524, 3.012, 6.28], [0.006, 5.09, 10.378], [5.318, 6.712, 5.308], [0.569, 9.319, 8.496], [6.514, 10.289, 7.546], [3.022, 0.785, 9.355], [0.635, 7.655, 13.549], [5.859, 8.659, 9.642], [0.912, 1.468, 11.361], [3.848, 8.441, 16.331], [6.81, 8.898, 8.364], [7.083, 1.324, 10.876], [5.598, 1.404, 5.683], [8.31, 9.102, 8.981], [6.651, 0.181, 5.948], [6.735, 7.722, 7.254], [9.37, 0.597, 7.699], [9.804, 6.929, 12.966], [8.494, 4.187, 7.393], [1.124, 5.967, 8.171], [9.398, 8.479, 6.747], [2.342, 7.92, 7.025], [1.857, 1.486, 6.658], [10.135, 3.608, 9.948], [4.544, 1.204, 9.72], [4.753, 8.416, 15.024], [8.522, 1.758, 11.572], [7.057, 4.287, 8.093], [4.196, 7.751, 11.542], [2.818, 5.676, 5.954], [5.484, 4.293, 8.438], [2.636, -0.913, 16.124], [4.62, 2.615, 6.181], [8.17, 0.663, 5.511], [8.886, 5.684, 6.977], [5.522, 8.636, 11.276], [2.013, 6.938, 12.885], [6.788, 8.07, 12.048], [1.88, 10.378, 6.426], [0.52, 9.277, 13.338], [0.926, 2.771, 10.374], [0.773, 6.383, 9.712], [4.791, 5.529, 7.644], [3.081, 6.578, 11.727], [5.202, 10.226, 11.748], [1.972, 9.331, 7.66], [1.638, 6.504, 6.705], [8.866, 3.242, 10.947], [1.014, 1.669, 12.929], [5.08, 4.14, 11.682], [9.27, 1.555, 6.376], [6.573, 7.714, 5.634], [10.172, 7.474, 9.949], [0.367, 1.914, 6.099], [4.869, 4.063, 5.448], [4.847, 2.472, 11.913], [4.868, 2.918, 7.782], [9.285, 6.987, 6.094], [3.149, 9.836, 8.652], [6.366, 4.497, 12.517], [9.59, 3.572, 8.421], [6.321, 9.27, 5.161], [5.452, 1.204, 11.055], [9.541, 9.507, 8.003], [2.128, 0.602, 10.706], [3.066, 2.214, 5.861], [2.257, 6.523, 10.339], [0.346, 6.641, 5.703], [4.222, 2.81, 19.243], [7.753, 2.728, 19.294], [0.693, 6.579, 17.786], [2.466, -0.795, 21.862], [5.952, -1.096, 19.753], [7.715, 8.297, 21.383], [4.253, 8.151, 19.345], [5.964, 5.892, 23.397], [9.462, 0.211, 17.875], [4.054, 1.351, 17.657], [9.381, -1.058, 19.658], [6.069, 0.378, 17.611], [9.465, 4.453, 21.873], [2.461, 3.078, 23.347], [7.719, 1.788, 22.97], [6.057, 5.308, 15.939], [4.217, 7.04, 22.968], [5.957, 4.131, 19.731], [0.717, 5.569, 21.581], [4.214, 0.323, 21.577], [4.216, 5.571, 21.579], [2.463, 8.329, 23.33], [7.692, 4.082, 17.822], [7.657, 8.117, 19.209], [5.93, 0.881, 15.724], [3.47, 7.062, 17.119], [2.516, 6.948, 19.612], [0.937, 4.125, 17.659], [9.464, 5.891, 23.396], [2.466, 4.452, 21.874], [0.662, -1.163, 17.86], [0.717, 2.811, 19.239], [9.864, -0.038, 15.797], [9.533, 4.184, 19.641], [5.965, 4.455, 21.87], [2.39, 0.296, 18.101], [9.469, 0.638, 23.39], [5.978, 1.673, 19.24], [7.716, 7.042, 22.968], [9.315, 5.056, 15.918], [7.72, 3.047, 21.39], [0.72, 0.322, 21.571], [0.711, 8.294, 21.383], [2.452, 1.711, 19.573], [5.968, 8.334, 23.34], [4.139, 4.35, 17.845], [4.221, 8.295, 21.384], [9.47, 3.081, 23.348], [0.601, 7.968, 19.318], [2.466, 0.635, 23.397], [0.81, 7.343, 15.095], [9.377, 6.923, 19.491], [4.211, 3.045, 21.391], [4.215, 1.788, 22.972], [9.509, 1.635, 19.442], [5.966, 3.081, 23.342], [2.428, 5.513, 18.227], [6.066, 5.308, 17.883], [9.426, 5.435, 17.922], [2.574, -0.998, 19.654], [7.714, 5.572, 21.579], [9.467, -0.797, 21.864], [5.965, 0.641, 23.393], [0.716, 7.038, 22.968], [5.965, -0.794, 21.865], [2.468, 5.889, 23.399], [9.465, 8.332, 23.338], [7.717, 0.322, 21.577], [9.852, 0.906, 10.967], [2.432, 4.211, 19.78], [0.718, 1.787, 22.969], [0.716, 3.043, 21.388], [4.636, -1.276, 17.581], [8.576, 1.495, 13.133], [7.268, 7.328, 15.202], [8.094, 5.834, 11.392], [7.378, 3.135, 15.346], [9.133, 9.007, 11.555], [0.779, 1.396, 17.665], [7.666, -1.077, 17.635], [3.775, 5.101, 12.007], [0.737, 9.051, 15.95], [4.072, 0.364, 14.305], [5.762, 6.892, 19.158], [7.865, 1.494, 17.544], [0.944, 4.784, 15.06], [7.744, 6.682, 17.659], [10.21, 0.562, 14.01]]}, "run_times": ["melt and quench of 2 cells with the learned potential PET-MAD, 64 runs (160 atoms): 1,938 to 5,224 s each on 4 vCPUs (AMD EPYC, Intel Xeon).", "r²SCAN relaxation, 127 runs (160 atoms): 118 to 1,087 s each on 16 vCPUs (AMD EPYC, Intel Xeon).", "HSE06 single point, 4 runs (160 atoms): 480 to 941 s each on 16 vCPUs (AMD EPYC, Intel Xeon)."]}